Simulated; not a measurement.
{"formula": "HfTiIr2Sb2", "space_group": "Pm", "property": "effective masses", "method": {"name": "r²SCAN without spin–orbit coupling or phonons, as the bare bands' conductivity masses, averaged over each edge's carriers at 300 K", "program": "The DFT code and BoltzTraP2 26.3.1", "known_error": "In our tests against HSE06 with spin–orbit coupling, r²SCAN's mean masses were 8% off for the electrons of 12 semiconductors and 13% off for the holes of nine, which were mostly too light."}, "notes": ["A carrier's mass is the harmonic mean over directions.", "The distance to the next band is the least at one k-point, among the states within 0.1 eV of the edge.", "Spin–orbit coupling on its heavy atoms can change the masses markedly.", "Coordinates of k are in the reciprocal axes of the conventional cell.", "The remaining notes are on the crystal's structure and ground state.", "With spin–orbit coupling a gap in r²SCAN is usually too narrow, so it needn't be nearer the real one than the gap without."], "caution": "The crystal's structure or ground state is in some doubt; see the notes after the results.", "values": {"electron_mass_mₑ": 0.8, "electron_masses_by_direction_mₑ": {"at 4° from the normal to the ab plane": 0.61, "along b": 0.92, "at 4° from a": 0.96}, "electron_density_of_states_mass_mₑ": 0.75, "effective_density_of_conduction_states_at_300_K_per_cm3": 1.6e+19, "conduction_bottom_at": "zone-boundary point k = (0, 0.5, 0.5)", "distance_to_the_next_conduction_band_eV": 0.1, "hole_mass_mₑ": 0.72, "hole_masses_by_direction_mₑ": {"at 5° from a": 0.71, "along b": 0.72, "at 5° from the normal to the ab plane": 0.73}, "hole_density_of_states_mass_mₑ": 2.6, "effective_density_of_valence_states_at_300_K_per_cm3": 1e+20, "valence_top_at": "Γ", "distance_to_the_next_valence_band_eV": 0.0}, "structure": {"cell": {"a": 8.796, "b": 4.401, "c": 13.192, "beta": 109.47}, "sites": [["Hf", "1a", 0, 0, 0], ["Hf", "1a", 0.2501, 0, 0.4972], ["Hf", "1a", 0.5019, 0, 0], ["Hf", "1b", 0.1236, 0.5, 0.7471], ["Ti", "1a", 0.7497, 0, 0.4988], ["Ti", "1b", 0.3764, 0.5, 0.25], ["Ti", "1b", 0.6264, 0.5, 0.7487], ["Ti", "1b", 0.8756, 0.5, 0.25], ["Ir", "1a", 0.0564, 0, 0.6201], ["Ir", "1a", 0.3158, 0, 0.1277], ["Ir", "1a", 0.5664, 0, 0.6239], ["Ir", "1a", 0.8145, 0, 0.129], ["Ir", "1b", 0.1873, 0.5, 0.3703], ["Ir", "1b", 0.4412, 0.5, 0.8718], ["Ir", "1b", 0.6867, 0.5, 0.3743], ["Ir", "1b", 0.933, 0.5, 0.8727], ["Sb", "1a", 0.126, 0, 0.249], ["Sb", "1a", 0.3771, 0, 0.7466], ["Sb", "1a", 0.6268, 0, 0.2528], ["Sb", "1a", 0.8721, 0, 0.7476], ["Sb", "1b", 0.2516, 0.5, 0.0005], ["Sb", "1b", 0.5031, 0.5, 0.4989], ["Sb", "1b", 0.7514, 0.5, 0.0018], ["Sb", "1b", 0.9957, 0.5, 0.4948]], "relaxed_in": "r²SCAN", "starting_structure": "a calculated one from the Open Quantum Materials Database"}, "ground_state": {"method": "r²SCAN", "program": "dft", "energy_above_hull_meV_per_atom": 8, "magnetic_order": "none"}, "notes_on_the_results": {"notes": ["Three bands meet at the valence top, to within 5 meV.", "The remaining notes are on the crystal's structure and ground state.", "The ground state's band edges weren't searched for again with spin–orbit coupling, so its gap with that may be too wide.", "Without spin–orbit coupling, a narrow gap in r²SCAN of a compound of Sb, Te, Hg or Tl can be too wide as well as too narrow."]}, "run_times": {"this_property": ["r²SCAN single point with band energies, 6 runs (24 atoms, 18 k-points): from 31 s (bands at 39 k-points) to 4.5 min (bands at 320 k-points) on 16 vCPUs, summing to 16 min.", "BoltzTraP2, band interpolation and Boltzmann transport (24 atoms, 15 bands, 799 irreducible k-points): 24 s on 4 vCPUs (Intel Xeon).", "Together these used 4.3 vCPU-hours."]}}